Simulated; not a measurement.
{"formula": "BaSbO(BO3)", "space_group": "Pnma", "property": "point defect", "of": {"defect": "Te on Sb's site"}, "method": {"name": "HSE06 supercell at one k-point, with the atoms held where r²SCAN left them after a search in PBEsol, and corrected for its size", "program": "VASP 6.6.1, with our DFT code for the band gap and the permittivities, and pydefect 0.10.1 for the correction"}, "notes": ["Charges from +1 to −3 were calculated, in a supercell of 56 atoms whose images lie 10.0 Å apart. There, at one mean-value k-point, away from Γ, VASP relaxed 16 defect structures with PBEsol, and then, with r²SCAN, the best at each charge that the defect held. A relaxation stops, often at its first step in the second functional, once it is predicted to gain under 4 meV more in the first or 8 meV in the second, and that gain is counted. One that runs out of steps may have up to 50 meV left. The size correction (after Kumagai and Oba) uses a static permittivity of 7 to over 200 by axis.", "Only the nearest neighbours are listed, so longer bonds may be left out.", "The remaining notes are on the crystal's structure and ground state.", "The gap in r²SCAN is typically 20 to 30% too narrow, by our tests."], "caution": "Some of these results are doubtful; see the notes after them.", "values": {"host_band_gap_eV": 4.83, "stable_charges": [1, -1, -3], "transition_levels": [{"charges": "+1/-1", "above_valence_band_eV": 2.86, "below_conduction_band_eV": 1.97}, {"charges": "-1/-3", "above_valence_band_eV": 2.98, "below_conduction_band_eV": 1.86}]}, "structure": {"cell": {"a": 8.662, "b": 5.076, "c": 9.824}, "sites": [["Ba", "4c", 0.0063, 0.25, 0.1883], ["Sb", "4c", 0.1964, 0.25, 0.5523], ["B", "4c", 0.298, 0.25, 0.9511], ["O", "4c", 0.3036, 0.25, 0.0908], ["O", "4c", 0.4132, 0.25, 0.5802], ["O", "8d", 0.2061, 0.5101, 0.3856]], "relaxed_in": "r²SCAN", "starting_structure": "a guess, made by putting other elements into another crystal's structure, and relaxing or resizing it with learned potentials"}, "ground_state": {"method": "r²SCAN", "program": "our DFT code", "energy_above_hull_meV_per_atom": 0, "magnetic_order": "none"}, "notes_on_the_results": {"notes": ["VASP then ran HSE06 on five of the defect's structures and on the perfect cell, with the atoms held. Those are the states that were stable in r²SCAN or might become so, and the hybrid hasn't tested any other charge. The valence-band top is the perfect cell's highest level, moved by r²SCAN's step from its k-point to the true top, and the gap of 4.8 eV is HSE06's by our DFT code. These values leave out spin–orbit coupling, which narrows the ground state's gap by 0.02 eV.", "As the Fermi level rises through the gap, the defect's charge goes from +1 to −1, then −3. (+1/−1) lies 2.86 eV above the valence-band top and 1.97 eV below the conduction-band bottom. It takes more than one electron at once (negative U), and there the charge 0 lies 0.51 eV higher. (−1/−3) lies 2.98 eV above the valence-band top and 1.86 eV below the conduction-band bottom. It takes more than one electron at once (negative U), and there the charge −2 lies 0.28 eV higher.", "Counting from the valence-band top, the study from r²SCAN's energies, in the same gap, has (+1/−1) at 2.76 eV; (−1/−3) at 2.94 eV.", "At a charge of +1, it has 3 O at 1.83 to 2.03 Å, where Sb had 3 O at 1.90 to 2.10 Å. At a charge of −1, it has 3 O at 1.93 to 2.21 Å, where Sb had 3 O at 1.90 to 2.10 Å (of which 2 O are now 3.05 Å away), and lies 0.3 Å off the site, and 2 O atoms have moved 0.8 Å away from the defect's site. At a charge of −3, it has 2 O at 2.25 to 2.29 Å, where Sb had 3 O at 1.90 to 2.10 Å (of which 2 O are now 2.95 to 3.53 Å away), and lies 0.3 Å off the site, and 2 O atoms have moved 1.1 to 1.4 Å away from the defect's site.", "HSE06 often makes so wide a gap too narrow, by a few tenths of an eV or, in the widest, by over 2 eV, so levels may lie further from one edge or both than is given, and one just inside the true gap may be missed."], "on_the_method": {"known_error": "Twenty donors' levels were 0.13 eV from measured ones on average, but the eight deeper than 0.1 eV were 0.3 off and the worst 1.2."}}, "run_times": {"this_property": ["Our DFT code, r²SCAN single point (28 atoms, 24 k-points): 21 s on 4 vCPUs (Intel Xeon).", "Our DFT code, HSE06 single point with band energies (28 atoms, 18 k-points, bands at 3 k-points): 99 s on 16 vCPUs (Intel Xeon).", "Our DFT code, r²SCAN single point with band energies (28 atoms, 54 k-points, bands at 4 k-points): 33 s on 4 vCPUs (Intel Xeon).", "Our DFT code, r²SCAN DFPT Γ-point phonons, permittivity and Born charges with their ground state (28 atoms, 24 k-points, further k-points of its own for the field's response): 96 s on 16 vCPUs (Intel Xeon).", "pydefect, finite-size charge corrections, 21 runs: 3 to 6 s each on 4 vCPUs, summing to 90 s.", "Its runs, timed or not, include those on the perfect crystal, and the semilocal search for the defect's structures."]}}